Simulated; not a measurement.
{"formula": "Co4As3P", "space_group": "Pm", "property": "Bader charges", "method": {"name": "r²SCAN, with Bader's analysis of the density", "program": "our DFT code", "known_error": "In our tests on over 100 crystals, our DFT code's and VASP's mean charges of an element differed by 0.01 e in the median, and by about 0.3 e at most, in perchlorates, where our DFT code's match a calculation with all the electrons."}, "notes": ["Sites are numbered by element in the order of the structure's list, and are given only where an element's atoms differ by 0.05 e or more.", "A Bader charge is not an oxidation state: in a salt it's usually smaller, and in an alloy it also counts how the atoms share the space.", "Our own script averages the atoms' charges, and gives any maximum of the density on a bond between two like atoms of a non-metal or metalloid to those atoms.", "Electrons between the atoms, as in an electride, count as an atom's unless the density has a maximum there.", "The remaining notes are on the crystal's structure and ground state.", "r²SCAN puts the magnetic metals Cr, Fe and Co too low in energy beside many of their compounds, so one that has been made can seem unstable, most of all where that element is among its competing phases.", "r²SCAN can give a metal moments that are too large, or that the real one lacks, and can choose the wrong order."], "structure": {"cell": {"a": 5.175, "b": 3.402, "c": 5.79, "beta": 90.08}, "sites": [["Co", "1a", 0, 0, 0], ["Co", "1a", 0.483, 0, 0.9156], ["Co", "1b", 0.4911, 0.5, 0.4884], ["Co", "1b", 1.0008, 0.5, 0.3891], ["As", "1a", 0.1919, 0, 0.6125], ["As", "1a", 0.6914, 0, 0.2817], ["As", "1b", 0.7871, 0.5, 0.7859], ["P", "1b", 0.2888, 0.5, 0.1144]], "relaxed_in": "r²SCAN", "starting_structure": "a calculated one from the Open Quantum Materials Database"}, "values": {"mean_charges_e": {"Co": 0.2, "As": -0.17, "P": -0.32}, "charges_of_unlike_sites_e": {"As1": -0.17, "As2": -0.14, "As3": -0.19}, "mean_basin_volumes_Å3": {"Co": 10.2, "As": 15.5, "P": 14.3}}, "ground_state": {"method": "r²SCAN", "program": "our DFT code", "energy_above_hull_meV_per_atom": 69, "magnetic_order": "ferromagnetic"}, "run_times": {"this_property": ["Our DFT code, r²SCAN single point with Bader charges (8 atoms, 840 k-points, spin-polarised): 1.7 min on 16 vCPUs (AMD EPYC)."]}}